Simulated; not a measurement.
{"formula": "Re4Si7", "space_group": "Cm", "property": "relaxed structure and ground state", "method": {"name": "BEEF-vdW", "program": "VASP 6.6.1", "in_general": "The crystal is relaxed with density functional theory in VASP, a plane-wave PAW code, using BEEF-vdW, a nonlocal van der Waals functional that was trained on molecules, solids and surfaces, with spin. DFT starts from a learned potential's guess (PET-MAD or PET-OMat) where that lies near the starting structure, and from the starting structure too where the guess goes far. A few collinear magnetic orders are tried wherever a moment survives, and the relaxation keeps the starting symmetry unless such an order lowers it. All this is at 0 K, for perfectly ordered crystals, without zero-point energy, spin–orbit coupling or a Hubbard U. VASP gives the energies, forces and stresses, and our own optimiser moves the atoms and the cell, with the stress corrected for the finite cutoff.", "caveats": ["The semiconductor called ReSi₂ lacks an eighth of that Si. This is Re₄Si₇, with those vacancies ordered."]}, "values": {"volume_Å3_per_atom": 13.84, "density_g_per_cm3": 10.27, "formation_energy_eV_per_atom": -0.384, "band_gap_eV": 0.0, "magnetic_order": "none"}, "structure": {"cell": {"a": 23.222, "b": 3.151, "c": 8.334, "beta": 92.7}, "sites": [["Re", "2a", 0, 0, 0], ["Re", "2a", 0.1162, 0, 0.859], ["Re", "2a", 0.2454, 0, 0.7399], ["Re", "2a", 0.3711, 0, 0.607], ["Re", "2a", 0.4968, 0, 0.4784], ["Re", "2a", 0.6221, 0, 0.3688], ["Re", "2a", 0.746, 0, 0.2567], ["Re", "2a", 0.8705, 0, 0.1139], ["Si", "2a", 0.038, 0, 0.2838], ["Si", "2a", 0.0776, 0, 0.5747], ["Si", "2a", 0.1737, 0, 0.1255], ["Si", "2a", 0.2033, 0, 0.4505], ["Si", "2a", 0.3286, 0, 0.3131], ["Si", "2a", 0.3421, 0, 0.8917], ["Si", "2a", 0.4527, 0, 0.1856], ["Si", "2a", 0.5299, 0, 0.7787], ["Si", "2a", 0.5825, 0, 0.0735], ["Si", "2a", 0.6633, 0, 0.6752], ["Si", "2a", 0.7602, 0, 0.9705], ["Si", "2a", 0.7894, 0, 0.5451], ["Si", "2a", 0.9153, 0, 0.4141], ["Si", "2a", 0.9242, 0, 0.7926]], "relaxed_in": "BEEF-vdW", "starting_structure": "a calculated one from the Materials Project", "before_relaxation": {"space_group": "Cm", "cell": {"a": 23.299, "b": 3.159, "c": 8.344, "beta": 92.85}, "sites": [["Re", "2a", 0, 0, 0], ["Re", "2a", 0.1162, 0, 0.8603], ["Re", "2a", 0.2461, 0, 0.7404], ["Re", "2a", 0.3714, 0, 0.6063], ["Re", "2a", 0.4967, 0, 0.479], ["Re", "2a", 0.6219, 0, 0.3702], ["Re", "2a", 0.746, 0, 0.2569], ["Re", "2a", 0.8705, 0, 0.114], ["Si", "2a", 0.0378, 0, 0.2848], ["Si", "2a", 0.0777, 0, 0.5751], ["Si", "2a", 0.1742, 0, 0.1253], ["Si", "2a", 0.2032, 0, 0.4507], ["Si", "2a", 0.3285, 0, 0.3119], ["Si", "2a", 0.3433, 0, 0.8905], ["Si", "2a", 0.4525, 0, 0.1844], ["Si", "2a", 0.5306, 0, 0.7798], ["Si", "2a", 0.5824, 0, 0.0745], ["Si", "2a", 0.6639, 0, 0.6784], ["Si", "2a", 0.7619, 0, 0.9712], ["Si", "2a", 0.7896, 0, 0.5455], ["Si", "2a", 0.9153, 0, 0.4139], ["Si", "2a", 0.9261, 0, 0.7871]]}}, "notes_on_the_results": {"notes": ["Relaxed Re₄Si₇: space group Cm, 22 atoms in the primitive cell, 13.84 Å³ per atom, 10.27 g/cm³", "Neighbours: Re1, Re3, Re4 and Re7 have 8 Si at 2.41 to 2.60 Å and 4 Re at 2.99 to 3.21 Å. Re2 and Re5 have 8 Si at 2.48 to 2.61 Å and 4 Re at 2.99 to 3.21 Å. Re6 has 10 Si at 2.53 to 2.87 Å and 4 Re (1 at 3.07, 1 at 3.09 and 2 at 3.15 Å). Re8 has 9 Si at 2.50 to 3.01 Å and 4 Re (2 at 3.15, 1 at 3.18 and 1 at 3.20 Å). Si1, Si4 and Si9 have 5 Re at 2.48 to 2.59 Å and 5 Si at 2.55 to 2.76 Å. Si2 has 5 Re (1 at 2.49, 2 at 2.55 and 2 at 2.58 Å) and 5 Si (1 at 2.55, 2 at 2.60 and 2 at 2.64 Å). Si3 has 5 Re (2 at 2.51, 1 at 2.54 and 2 at 2.87 Å) and 5 Si (2 at 2.66, 1 at 2.76 and 2 at 2.90 Å). Si5, Si7, Si10, Si12 and Si13 have 5 Re at 2.49 to 2.68 Å and 4 Si at 2.63 to 2.69 Å. Si6 has 4 Re (3 at 2.50 and 1 at 2.52 Å) and 4 Si (2 at 2.58 and 2 at 2.64 Å). Si8 has 5 Re (2 at 2.55, 1 at 2.58 and 2 at 2.61 Å) and 5 Si (2 at 2.60, 1 at 2.69 and 2 at 2.92 Å). Si11 has 4 Re (1 at 2.42, 2 at 2.50 and 1 at 2.78 Å) and 4 Si (2 at 2.58 and 2 at 2.90 Å). Si14 has 4 Re (1 at 2.41, 2 at 2.49 and 1 at 3.01 Å) and 4 Si (2 at 2.64 and 2 at 2.92 Å).", "Formation energy: −0.384 eV per atom, from hcp Re (space group P6_3/mmc) and Si (space group Fd-3m).", "Magnetism: no moments. No lower state came from starting with parallel spins.", "Band gap (BEEF-vdW): none, as the valence and conduction bands overlap, by at least 0.16 eV. The density of states at the Fermi level, averaged over about 0.1 eV, is 0.05 per eV per atom."]}, "run_times": {"this_calculation": ["The learned potential PET-MAD, first guess at the structure, which DFT may not use (22 atoms): 14 s on 4 vCPUs (AMD EPYC).", "VASP, BEEF-vdW single point, 4 runs (22 atoms): from 56 s (80 k-points, light settings) to 3.0 min (80 k-points, spin-polarised, light settings) on 32 vCPUs, summing to 7.7 min.", "The learned potential PET-OMat, finite-difference Hessian to precondition DFT's relaxation (22 atoms): 12 s on 4 vCPUs (AMD EPYC).", "VASP, BEEF-vdW relaxation (22 atoms, 60 k-points, 4 steps): 3.3 min on 32 vCPUs (Intel Xeon).", "VASP, BEEF-vdW single point with band energies (22 atoms, 225 k-points, bands at 597 k-points): 10 min on 32 vCPUs (Intel Xeon).", "Together these used 11 vCPU-hours."]}}